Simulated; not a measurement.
{"formula": "C32H32N2O2", "space_group": "P-1", "property": "refractive index and optical absorption", "method": {"name": "r²SCAN+rVV10 by independent particles, moved to HSE06's gap, without excitons, local fields, phonons or spin–orbit coupling", "program": "dft", "known_error": "In our tests on three crystals of molecules or rare-gas atoms the refractive index was 6 to 9% too high, partly because their relaxed cells are denser than the measured ones."}, "notes": ["Local fields, which are strong in a molecule or a molecular ion, would lower the index most along its bonds, and can halve the birefringence, though they hardly changed a carbonate's.", "The onsets rest on HSE06's gap, which is too narrow in such crystals, and leave out excitons, which lower a real edge and so take back much of that error, or reverse it. In our two tests, that gap lay 0.3 and 0.4 eV above the measured edge of absorption.", "Coordinates of k are in the reciprocal axes of the conventional cell."], "caution": "The crystal's structure or ground state is in some doubt; see the notes after the results.", "values": {"refractive_index_at_long_wavelengths": 1.96, "electronic_permittivity": 4.0, "refractive_index_at_589_nm": 2.68, "refractive_index_at_589_nm_by_polarisation": {"at 27° from a": 1.61, "nearly perpendicular to the ab plane": 1.94, "at 19° from b": 4.47}, "birefringence_at_long_wavelengths": 0.922, "birefringence_at_589_nm": 2.862, "abbe_number": null, "onset_of_direct_absorption_at_1_per_μm_eV": 2.03, "onset_above_band_gap_eV": 0.05, "onset_of_direct_absorption_at_10_per_μm_eV": 2.05, "direct_absorption_at_589_nm_per_μm": 16, "efficiency_of_an_ideal_solar_cell_0.5_μm_thick_by_direct_absorption_percent": 21.6}, "structure": {"cell": {"a": 7.47, "b": 8.405, "c": 10.488, "alpha": 96.59, "beta": 110.34, "gamma": 82.59}, "sites": [["C", "2i", 0.035, 0.1319, 0.4414], ["C", "2i", 0.0637, 0.2685, 0.3768], ["C", "2i", 0.0302, 0.7356, 0.7664], ["C", "2i", 0.0725, 0.9914, 0.6389], ["C", "2i", 0.1078, 0.1194, 0.5824], ["C", "2i", 0.1634, 0.5653, 0.2616], ["C", "2i", 0.1678, 0.3934, 0.4457], ["C", "2i", 0.2188, 0.6993, 0.2254], ["C", "2i", 0.2137, 0.532, 0.3988], ["C", "2i", 0.3051, 0.1837, 0.0039], ["C", "2i", 0.3142, 0.9806, 0.1606], ["C", "2i", 0.3252, 0.807, 0.327], ["C", "2i", 0.3246, 0.6413, 0.4984], ["C", "2i", 0.3671, 0.3426, 0.9859], ["C", "2i", 0.3807, 0.1397, 0.1518], ["C", "2i", 0.3797, 0.776, 0.4644], ["H", "2i", 0.0804, 0.4854, 0.1805], ["H", "2i", 0.1793, 0.719, 0.1186], ["H", "2i", 0.1483, 0.1882, 0.9665], ["H", "2i", 0.1572, 0.9862, 0.12], ["H", "2i", 0.1292, 0.9873, 0.7487], ["H", "2i", 0.1913, 0.2104, 0.6505], ["H", "2i", 0.2301, 0.3871, 0.5554], ["H", "2i", 0.3129, 0.3707, 0.879], ["H", "2i", 0.3549, 0.0865, 0.9414], ["H", "2i", 0.3696, 0.8843, 0.1009], ["H", "2i", 0.3131, 0.4422, 0.0434], ["H", "2i", 0.3292, 0.2335, 0.2158], ["H", "2i", 0.3677, 0.6177, 0.6052], ["H", "2i", 0.4623, 0.8603, 0.5417], ["H", "2i", 0.5232, 0.3402, 1.0218], ["H", "2i", 0.5378, 0.1327, 0.1913], ["O", "2i", 0.3794, 0.943, 0.3006], ["N", "2i", 0.1104, 0.7453, 0.8832]], "relaxed_in": "r²SCAN+rVV10", "starting_structure": "a measured one from the Crystallography Open Database"}, "ground_state": {"method": "r²SCAN+rVV10", "program": "dft", "energy_above_hull_meV_per_atom": 183, "magnetic_order": "none"}, "notes_on_the_results": {"notes": ["Every transition is moved up by 0.52 eV, which makes the least direct gap 2.03 eV, as in HSE06. The band gap in HSE06 is 1.98 eV, and without phonons nothing is absorbed between the two.", "The transition across r²SCAN+rVV10's least direct gap, at the zone-boundary point k = (0, 0.5, 0), is allowed: its Kane energy 2|p|²/m is 2.43 eV, as a mean over polarisations.", "Some polarisation reaches 1 per μm at 2.03 eV, and each has done so by 2.90 eV. But they don't all reach it at once until 3.77 eV.", "Up to 9 eV, the mean ε₂, smoothed by 0.1 eV, has 6 peaks, of which the lowest in energy and the most prominent are 5.5 at 2.2 eV, 3.2 at 2.8 eV, 1.8 at 4.3 eV and 3.0 at 5.8 eV.", "Light of 589 nm lies above the direct gap, so the index there is the real part of a complex one, which we haven't tested and which can change fast with the wavelength. The mean index doesn't rise from 656 nm to 486, where it is 2.39 and 1.87, so it has no Abbe number.", "The mean indices, the absorption, its onsets and the efficiency are from n and k averaged over the three principal polarisations, whose permittivities are the eigenvalues of the complex tensor. The electronic permittivity is the mean of those eigenvalues in the static limit, and so needn't be the mean index squared. At 589 nm the three polarisations have indices of 1.62, 1.95 and 4.47, and coefficients 4πk/λ of 0.21, 0.16 and 47 per μm. The onsets that are given for single polarisations are for linear ones, which needn't be these. Where the polarisations differ much, a real film or powder can be far from their mean, depending on its grains' size and orientation.", "Sunlight (AM1.5G) offers 15.0 mA/cm² above the band gap of 1.98 eV, of which a film 500 nm thick on a mirror, with no reflection at its front, absorbs 13.9. With only the radiative loss of a perfect absorber with that gap, a film's efficiency would be 21.6%.", "The remaining notes are on the crystal's structure and ground state.", "The crystal's relaxation moved far from the starting structure.", "Its volume ends 7% smaller than in the measured structure from which it began. The calculation leaves out thermal and zero-point expansion.", "In our tests on crystals of molecules, so narrow a gap in r²SCAN+rVV10 was typically 25 to 40% narrower than HSE06's, which may itself be too narrow."]}, "run_times": {"this_property": ["HSE06 single point with band energies (68 atoms, 18 k-points, bands at 6 k-points): 46 s on 32 vCPUs (Intel Xeon).", "r²SCAN+rVV10 single point with independent-particle optics (68 atoms, 32 k-points, 8-point k-mesh for the optics, 246 bands, k·p interpolation between the k-points): 56 s on 16 vCPUs (Intel Xeon).", "r²SCAN+rVV10 single point with independent-particle optics (68 atoms, 32 k-points, 1 k-point for the optics, 86 empty bands): 63 s on 16 vCPUs (Intel Xeon).", "Together these used 56 vCPU-minutes."]}}